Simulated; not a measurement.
{"formula": "CaPtAs", "space_group": "I4_1md", "property": "phonon spectrum", "method": {"name": "harmonic phonons by finite displacements in r²SCAN", "program": "The DFT code for the forces and phonopy 4.13 for the interpolation, with our own scripts for the force constants and sums", "known_error": "In our tests on crystals that r²SCAN makes metals without moments, the entropy at 298 K was typically 2% from the measured one and at worst 13% too low (13 crystals), the highest optical frequency at Γ, without any longitudinal shift, typically 4% and at worst 14% (14), and the zone's boundary wasn't tested."}, "notes": ["The force constants are from frozen waves at 4 distinct wavevectors, on a superlattice that is at least 8 Å across. One 10.5 Å across wasn't run, since it might have passed our limits on one calculation's memory, time or number of runs. The softest waves were calculated again with more k-points.", "The electrons are smeared by 0.15 eV, which weakens any anomaly that comes from the Fermi surface.", "On a superlattice under 10 Å across the displacements may be off by 5% or more, since it has few of the long waves on which they rest.", "The sums over the modes are given whether or not the crystal survives to each temperature, and leave out anharmonicity, thermal expansion and the electrons' part.", "The k-points can move a metal's low modes far: in our tests a denser mesh raised one by half in one metal, and made a large imaginary one real in another.", "An instability that the Fermi surface causes between the calculated wavevectors could be missed, as could a weak one to a uniform strain.", "The Debye temperature is that of a Debye spectrum with the same mean frequency, and can lie far from the usual one, which rests on the sound waves.", "The dispersion's lines are in the reciprocal axes of the conventional cell, and run from Γ up to the wave that doubles the primitive cell. A point with * is interpolated, which is least sure for the lowest branches, and can make a real mode imaginary. On a superlattice under 10 Å across, a low mode with * can be off by half or more, as one was in our test of HfVGe.", "Wavevectors q are in the reciprocal axes of the conventional cell.", "The values leave out spin–orbit coupling."], "structure": {"cell": {"a": 4.193, "c": 43.923}, "sites": [["Ca", "4a", 0, 0, 0], ["Ca", "4a", 0, 0, 0.1663], ["Ca", "4a", 0, 0, 0.3328], ["Pt", "4a", 0, 0, 0.5276], ["Pt", "4a", 0, 0, 0.6936], ["Pt", "4a", 0, 0, 0.8613], ["As", "4a", 0, 0, 0.4721], ["As", "4a", 0, 0, 0.6385], ["As", "4a", 0, 0, 0.8057]], "relaxed_in": "r²SCAN", "starting_structure": "a calculated one from the Materials Project"}, "values": {"has_imaginary_modes": false, "highest_frequency_cm-1": 253, "optical_frequencies_at_gamma_cm-1": [29, 29, 30, 30, 49, 49, 55, 55, 64, 64, 68, 69, 79, 79, 88, 88, 93, 93, 99, 102, 107, 131, 131, 135, 135, 136, 138, 140, 152, 152, 153, 157, 158, 158, 167, 168, 168, 175, 175, 222, 223, 225, 226, 231, 231, 235, 235, 239, 239, 247, 247], "frequencies_at_zone_boundary_cm-1": {"q = (0, 0, 1)": [14, 14, 16, 16, 36, 36, 41, 41, 43, 43, 56, 56, 64, 64, 79, 79, 89, 89, 90, 90, 92, 92, 107, 107, 131, 131, 135, 135, 137, 137, 145, 145, 152, 152, 158, 158, 164, 164, 168, 168, 175, 175, 222, 222, 226, 226, 231, 231, 235, 235, 239, 239, 247, 247], "q = (1/2, 0, 1/2)": [50, 53, 54, 55, 56, 58, 61, 63, 64, 64, 64, 71, 73, 73, 78, 82, 82, 88, 95, 101, 101, 104, 107, 118, 130, 130, 134, 135, 136, 140, 145, 150, 151, 156, 159, 161, 162, 163, 164, 168, 171, 178, 226, 227, 228, 228, 231, 232, 233, 240, 243, 244, 248, 249], "q = (1/2, 1/2, 0)": [52, 52, 57, 57, 60, 60, 63, 63, 64, 64, 74, 74, 76, 76, 89, 89, 94, 94, 110, 110, 113, 113, 116, 116, 138, 138, 140, 140, 145, 145, 155, 155, 157, 157, 159, 159, 162, 162, 162, 162, 166, 166, 228, 228, 232, 232, 235, 235, 239, 239, 247, 247, 251, 251]}, "dispersion_cm-1": {"(ζ, 0, 0)": {"ζ = 0": [0, 0, 0, 29, 29, 30, 30, 49, 49, 55, 55, 64, 64, 68, 69, 79, 79, 88, 88, 93, 93, 99, 102, 107, 131, 131, 135, 135, 136, 139, 140, 152, 152, 153, 157, 158, 158, 167, 168, 168, 175, 175, 222, 223, 225, 226, 231, 231, 235, 235, 239, 239, 247, 247], "ζ = 1/2*": [50, 53, 53, 55, 56, 58, 61, 64, 64, 64, 64, 72, 73, 73, 78, 82, 82, 88, 95, 101, 101, 104, 107, 118, 130, 130, 134, 135, 136, 140, 145, 150, 151, 156, 159, 161, 162, 163, 164, 168, 171, 178, 227, 227, 228, 229, 231, 232, 233, 240, 243, 244, 248, 249], "ζ = 1": [14, 14, 16, 16, 36, 36, 41, 41, 43, 43, 56, 56, 64, 64, 79, 79, 89, 89, 90, 90, 92, 92, 107, 107, 131, 131, 135, 135, 137, 137, 145, 145, 152, 152, 158, 158, 164, 164, 168, 168, 175, 175, 222, 222, 226, 226, 231, 231, 235, 235, 239, 239, 247, 247]}, "(ζ, ζ, 0)": {"ζ = 0": [0, 0, 0, 29, 29, 30, 30, 49, 49, 55, 55, 64, 64, 68, 69, 79, 79, 88, 88, 93, 93, 99, 102, 107, 131, 131, 135, 135, 136, 139, 140, 152, 152, 153, 157, 158, 158, 167, 168, 168, 175, 175, 222, 223, 225, 226, 231, 231, 235, 235, 239, 239, 247, 247], "ζ = 1/4*": [46, 49, 54, 55, 57, 58, 59, 62, 64, 64, 70, 70, 81, 81, 82, 84, 86, 87, 91, 93, 97, 103, 107, 109, 133, 133, 135, 137, 140, 145, 147, 151, 152, 153, 159, 159, 160, 161, 165, 166, 171, 171, 226, 226, 227, 227, 230, 233, 235, 238, 242, 244, 250, 250], "ζ = 1/2": [52, 52, 57, 57, 60, 60, 63, 63, 64, 64, 74, 74, 76, 76, 89, 89, 94, 94, 110, 110, 113, 113, 116, 116, 138, 138, 140, 140, 145, 145, 155, 155, 157, 157, 159, 159, 162, 162, 162, 162, 166, 166, 228, 228, 232, 232, 235, 235, 239, 239, 247, 247, 251, 251]}, "(0, 0, ζ)": {"ζ = 0": [0, 0, 0, 29, 29, 30, 30, 49, 49, 55, 55, 64, 64, 68, 69, 79, 79, 88, 88, 93, 93, 99, 102, 107, 131, 131, 135, 135, 136, 139, 140, 152, 152, 153, 157, 158, 158, 167, 168, 168, 175, 175, 222, 223, 225, 226, 231, 231, 235, 235, 239, 239, 247, 247], "ζ = 1/2*": [8, 8, 19, 23, 23, 36, 36, 47, 47, 53, 56, 56, 64, 64, 79, 79, 81, 88, 88, 92, 92, 96, 104, 107, 131, 131, 135, 135, 136, 138, 141, 149, 152, 152, 158, 158, 160, 166, 168, 168, 175, 175, 222, 222, 225, 226, 231, 231, 235, 235, 239, 239, 246, 246], "ζ = 1": [14, 14, 16, 16, 36, 36, 41, 41, 43, 43, 56, 56, 64, 64, 79, 79, 89, 89, 90, 90, 92, 92, 107, 107, 131, 131, 135, 135, 137, 137, 145, 145, 152, 152, 158, 158, 164, 164, 168, 168, 175, 175, 222, 222, 226, 226, 231, 231, 235, 235, 239, 239, 247, 247]}}, "density_of_states": {"bin_width_cm-1": 20, "percent_of_modes": [0, 1, 11, 14, 12, 7, 9, 13, 11, 0, 0, 15, 7]}, "mean_frequency_cm-1": 136, "mean_frequency_by_element_cm-1": {"Ca": 150, "Pt": 91, "As": 168}, "debye_temperature_of_the_mean_frequency_K": 261, "widest_gap_cm-1": 44, "branch_groups": [{"branches": 24, "range_cm-1": [0, 118], "kinetic_energy_percent": {"Pt": 65, "As": 30}}, {"branches": 18, "range_cm-1": [130, 178], "kinetic_energy_percent": {"Ca": 91}}, {"branches": 12, "range_cm-1": [222, 253], "kinetic_energy_percent": {"As": 82, "Pt": 14}}], "zero_point_energy_meV_per_atom": 25.3, "vibrational_free_energy_meV_per_atom": {"50 K": 24, "100 K": 19, "200 K": -5, "298 K": -41, "600 K": -193, "1000 K": -455}, "vibrational_entropy_J_per_K_mol_atoms": {"50 K": 5.8, "100 K": 15.5, "200 K": 29.9, "298 K": 39.2, "600 K": 56.3, "1000 K": 68.9}, "isochoric_heat_capacity_J_per_K_mol_atoms": {"50 K": 10.0, "100 K": 18.0, "200 K": 22.7, "298 K": 23.9, "600 K": 24.7, "1000 K": 24.8}, "isochoric_specific_heat_at_298_K_J_per_g_K": 0.231, "mean_on_site_force_constant_N_per_m": {"Ca": 55, "Pt": 127, "As": 151}, "rms_displacement_along_one_axis_at_298_K_Å": {"Ca": 0.103, "Pt": 0.093, "As": 0.098}, "rms_displacement_along_one_axis_at_0_K_Å": {"Ca": 0.055, "Pt": 0.035, "As": 0.043}, "rms_displacement_by_axis_at_298_K_Å": {"Ca": {"c": 0.107, "perpendicular to c": 0.102}, "Pt": {"c": 0.09, "perpendicular to c": 0.094}, "As": {"c": 0.082, "perpendicular to c": 0.105}}}, "measured": ["Measured: Debye temperature 237 K (tetragonal noncentrosymmetric CaPtAs type, ceramic, calorimetric, low-temperature specific heat).", "Measured: Debye temperature 260 K (tetragonal noncentrosymmetric CaPtAs type, single crystal, calorimetric, low-temperature specific heat)."], "ground_state": {"method": "r²SCAN", "program": "dft", "energy_above_hull_meV_per_atom": 7, "magnetic_order": "none"}, "notes_on_the_results": {"notes": ["The zone's boundary is listed only where a wave doubles the cell. The softest mode there has 63% of its kinetic energy on Pt, 25% on As and 12% on Ca, and moves the atoms mostly perpendicular to c.", "The remaining notes are on the crystal's structure and ground state.", "The crystal lies 7 meV per atom above another structure of this formula, one from Alexandria in space group I4_1md too but with its atoms arranged differently."]}, "run_times": {"this_property": ["r²SCAN single point, 90 runs: from 23 s (18 atoms, 392 k-points) to 8.2 min (36 atoms, 484 k-points) on 16 vCPUs, summing to 4.3 h.", "phonopy, phonon spectrum and thermal properties from given force constants (18 atoms): 2 s on 4 vCPUs (Intel Xeon).", "phonopy, phonon density of states from given force constants (18 atoms): 1 s on 4 vCPUs (Intel Xeon).", "phonopy, phonon dispersion from given force constants (18 atoms): 1 s on 4 vCPUs (Intel Xeon).", "Together these used 69 vCPU-hours."]}}